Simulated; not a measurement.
{"material": "amorphous Nb₀.₆Si₀.₄O₂.₃ on monolayer MoTe₂", "family": "amorphous insulators on monolayer channels", "design": {"channel": "MoTe2", "host": "Nb", "guest": "Si", "share": 0.4, "nitrogen": 0}, "what": "one periodic stack of amorphous Nb₀.₆Si₀.₄O₂.₃ and monolayer MoTe₂, with two interfaces", "formula": "Mo12Nb26H8O103Si17Te24", "method": "A stack is periodic, with one perfect trigonal prismatic sheet of 12 formula units between the two faces of a film of the insulator. The film was melted and quenched alone by the learned potential PET-MAD, with every mass set to 25 u, and four hydrogens on each face, which extra anions balance (two H₂O in an oxide). Restraints kept it within 21 Å, the anions apart, and each hydrogen on an anion near its face. That potential, with D3's dispersion, laid the sheet on the film and set the stack's height. Then r²SCAN+rVV10 relaxed its atoms for up to about eight steps at Γ, and r²SCAN at one other k-point lined up the sheet and the film's middle by the potentials at their atoms. The insulator's edges are medians over 6 cells of the glass alone, which PET-MAD quenched and r²SCAN relaxed. They are from PBE0 with 1/ε∞ of exact exchange, in one snapshot of PET-MAD's zero-point and 300 K vibrations. The sheet is cut from the 2H crystal, as r²SCAN+rVV10 relaxes that. Its edges are the free sheet's in HSE06, each moved as spin–orbit coupling moves r²SCAN's. The code is our DFT code, but for the crystal, the spin–orbit shifts and the glass's ε∞, which are VASP's. VASP is version 6.6.1, in our patched build r9 for the channel, and our patched build r10 for the permittivity. Stacks and cells of the glass are tested by their structures, with limits of our own, and those that fail are left out of the means. A stack fails if its film flew apart in the melt, if its film is polarised, if it holds a molecule of N₂, or if it partly crystallised. A cell of the glass fails for either of the last two reasons, and also counts as partly crystallised if neighbouring cations' bond-order vectors q₆ overlap by over 0.5 on average. One with a bond between two anions is also run in r²SCAN on 2×2×2 k-points, and fails unless it has a gap of at least 0.5 eV there. Any that fail several tests are counted under only one. The method's own check against measurements was made without these tests. A film counts as polarised if its ions' formal charges, such as −2 for O, add up to a dipole of over 15 e Å, or if its potential varies by over 1 eV with depth. That potential is r²SCAN's at the atoms, less the bulk glass's, averaged over each of six layers 3 Å deep, and without the part that the two surfaces share in the median of this design's films. In 1 of the 6 cells of the glass that count, the relaxation stopped with a force of over 0.1 eV/Å left. The largest is 0.11 eV/Å. In 5 of the 6 cells of the glass that count, the conduction edge passes over a different number of empty levels in the snapshot than at rest, so its shift with the vibrations is partly a change of level. PET-MAD gives forces in two ways, as the gradient of its energy and by a quicker direct prediction, which needn't agree with it. The glass alone was quenched with the gradient. The stacks, and the glasses in the method's own check against measurements, were quenched with the direct forces.", "check_against_measurements": {"summary": "This method failed its check, against 20 barriers for holes by photoemission on MoS₂ and WS₂ of one or more layers. A change of insulator was 1.31 eV off (root mean square), where 0.5 was allowed and predicting no change gives 1.28. The values were 1.0 eV off, and the worst, one each of TiO₂ and ZnO, 2.5 eV. Three changes of channel on silica were 0.95 eV off, against 0.57. Six conduction edges by internal photoemission were from 0.4 eV too low to 1.4 eV too high. These figures are from before hydrogen was tethered to the anions in the melt. The channel's gap, which the barrier for electrons subtracts, is unchecked, as are the density, the permittivity and the bonds.", "properties": {}}, "caveats": ["A stack has a gap if r²SCAN gives it over 0.3 eV at its one k-point. The others are averaged in, and the mean is unsound if they are the majority.", "By our own rule, a cell is partly crystallised if its cations' strongest Bragg peak is over half a perfect crystal's. Glassy ones have 0.15 to 0.4 of it, and some lie between.", "The hybrid's gaps of these glasses can miss those of real films by about 2 eV either way. Silica's is 9.9 eV against a measured 8.9 (Afanas'ev and Stesmans, 2000).", "The quick quench leaves defects in some films, such as molecules of water, or silicon with under four anions."], "caution": "Some of these results are doubtful; see the notes after them.", "this_stack": {"electron_barrier_ev": null, "hole_barrier_ev": null, "r2scan_gap_at_one_k_point_ev": 0.086}, "mean_of_all_stacks": {"electron_barrier_ev": null, "hole_barrier_ev": null, "percent_with_a_gap": 46.667}, "stacks_in_the_mean": "15 of 16", "partly_crystallised": false, "strongest_bragg_peak_of_the_cations": 0.301, "closest_pair_across_without_hydrogen": {"atoms": "Te–O", "angstrom": 2.88}, "hydrogens_on_no_anion": 0, "oxygens_with_two_or_more_hydrogens": 0, "silicons_with_under_four_anions": 0, "quench_ps": 14.4, "structure_from_learned_potential": {"lattice_angstrom": [[12.271, 0.0, 0.0], [-6.135, 10.627, 0.0], [0.0, 0.0, 27.193]], "sites_fractional": [["Mo", 0.1904, 0.6884, 0.0572], ["Te", 0.859, 0.3563, 0.9897], ["Te", 0.8578, 0.3565, 0.1222], ["Mo", 0.3571, 0.0221, 0.0559], ["Te", 0.0261, 0.6897, 0.9896], ["Te", 0.0239, 0.6899, 0.1222], ["Mo", 0.1919, 0.1896, 0.0563], ["Te", 0.8584, 0.8569, 0.9898], ["Te", 0.8598, 0.8573, 0.1214], ["Mo", 0.3588, 0.5234, 0.0564], ["Te", 0.0252, 0.1901, 0.9906], ["Te", 0.0258, 0.1901, 0.1226], ["Mo", 0.5236, 0.8553, 0.0564], ["Te", 0.1916, 0.5231, 0.9902], ["Te", 0.1925, 0.5227, 0.1229], ["Mo", 0.5248, 0.3569, 0.0558], ["Te", 0.1917, 0.0237, 0.9894], ["Te", 0.1915, 0.0225, 0.1221], ["Mo", 0.6917, 0.6904, 0.0559], ["Te", 0.358, 0.3564, 0.99], ["Te", 0.359, 0.3562, 0.1224], ["Mo", 0.86, 0.0238, 0.0567], ["Te", 0.5244, 0.6899, 0.9899], ["Te", 0.5255, 0.69, 0.1224], ["Mo", 0.6918, 0.1903, 0.0562], ["Te", 0.3542, 0.8526, 0.9909], ["Te", 0.3583, 0.8568, 0.1227], ["Mo", 0.8587, 0.5232, 0.0557], ["Te", 0.5242, 0.1895, 0.9903], ["Te", 0.524, 0.1899, 0.1213], ["Mo", 0.0257, 0.8569, 0.0555], ["Te", 0.6918, 0.5235, 0.9898], ["Te", 0.6915, 0.5228, 0.1215], ["Mo", 0.0253, 0.3567, 0.0567], ["Te", 0.693, 0.0227, 0.9918], ["Te", 0.6911, 0.0229, 0.1223], ["Si", 0.4874, 0.0646, 0.7649], ["O", 0.7197, 0.7082, 0.2165], ["Si", 0.5193, 0.7932, 0.3081], ["O", 0.9329, 0.6392, 0.5025], ["O", 0.7334, 0.0556, 0.5633], ["Nb", 0.1867, 0.9714, 0.8078], ["O", 0.7633, 0.1863, 0.8727], ["O", 0.6693, 0.8442, 0.3159], ["O", 0.0333, 0.9956, 0.2852], ["O", 0.3498, 0.0428, 0.7787], ["O", 0.9443, 0.1353, 0.6042], ["Si", 0.0776, 0.9837, 0.4354], ["O", 0.4088, 0.9523, 0.4213], ["Nb", 0.6879, 0.3664, 0.6244], ["O", 0.4162, 0.4751, 0.5929], ["O", 0.5734, 0.795, 0.5578], ["O", 0.6557, 0.6414, 0.577], ["Si", 0.7565, 0.9543, 0.6963], ["O", 0.4289, 0.8029, 0.6578], ["O", 0.9836, 0.416, 0.5628], ["Nb", 0.2234, 0.1575, 0.6653], ["O", 0.9325, 0.8957, 0.6224], ["O", 0.2264, 0.0374, 0.4484], ["O", 0.5469, 0.0154, 0.807], ["O", 0.6238, 0.8797, 0.7249], ["Nb", 0.9867, 0.2374, 0.7259], ["O", 0.9906, 0.5384, 0.6934], ["Si", 0.3629, 0.0349, 0.6048], ["O", 0.8571, 0.9092, 0.7111], ["O", 0.2503, 0.8508, 0.4998], ["Si", 0.1175, 0.0616, 0.3332], ["O", 0.6079, 0.796, 0.4561], ["Nb", 0.2583, 0.7602, 0.6401], ["O", 0.68, 0.1071, 0.3104], ["O", 0.4914, 0.6721, 0.2746], ["O", 0.4575, 0.2191, 0.3857], ["O", 0.3596, 0.1204, 0.6485], ["O", 0.0443, 0.0926, 0.4473], ["O", 0.1884, 0.1762, 0.6064], ["Nb", 0.4798, 0.4717, 0.7163], ["O", 0.5112, 0.0001, 0.9102], ["O", 0.4734, 0.9765, 0.7185], ["Nb", 0.6649, 0.6977, 0.283], ["O", 0.2318, 0.412, 0.5278], ["O", 0.9329, 0.0298, 0.881], ["O", 0.5551, 0.0962, 0.2286], ["O", 0.9945, 0.8617, 0.4681], ["O", 0.3885, 0.7356, 0.7516], ["O", 0.1324, 0.6022, 0.6149], ["O", 0.7624, 0.2651, 0.5337], ["Nb", 0.8542, 0.464, 0.5146], ["O", 0.8609, 0.5358, 0.3144], ["O", 0.7529, 0.6812, 0.4765], ["O", 0.2278, 0.5498, 0.8318], ["O", 0.1295, 0.6363, 0.7795], ["O", 0.4454, 0.0654, 0.3158], ["O", 0.86, 0.5588, 0.7667], ["O", 0.382, 0.5079, 0.7589], ["O", 0.1069, 0.396, 0.754], ["O", 0.3507, 0.0883, 0.5493], ["Si", 0.2801, 0.7361, 0.5106], ["O", 0.3891, 0.3204, 0.5209], ["Nb", 0.0839, 0.4143, 0.5047], ["O", 0.7166, 0.9116, 0.6385], ["O", 0.4877, 0.1961, 0.4798], ["Nb", 0.2571, 0.5611, 0.7607], ["Si", 0.4522, 0.2364, 0.5326], ["O", 0.9388, 0.2248, 0.5184], ["O", 0.6226, 0.5467, 0.3121], ["O", 0.9171, 0.2365, 0.3585], ["O", 0.0016, 0.3501, 0.6531], ["O", 0.9466, 0.4271, 0.47], ["Si", 0.1357, 0.6111, 0.8386], ["O", 0.8251, 0.7533, 0.3148], ["Nb", 0.6248, 0.0218, 0.8672], ["Si", 0.5423, 0.0411, 0.284], ["Si", 0.3757, 0.4422, 0.5357], ["O", 0.9404, 0.7491, 0.6934], ["Si", 0.9597, 0.8858, 0.6811], ["O", 0.0692, 0.8169, 0.7806], ["O", 0.105, 0.9915, 0.6911], ["O", 0.8111, 0.4832, 0.5865], ["O", 0.557, 0.2884, 0.5746], ["Nb", 0.8832, 0.2502, 0.5913], ["Nb", 0.7913, 0.5983, 0.3495], ["O", 0.5956, 0.4547, 0.756], ["O", 0.5588, 0.9875, 0.5004], ["O", 0.6571, 0.468, 0.3959], ["O", 0.1999, 0.9392, 0.8693], ["Nb", 0.7102, 0.3885, 0.761], ["O", 0.0988, 0.2025, 0.6993], ["O", 0.2016, 0.7261, 0.8761], ["O", 0.2161, 0.5632, 0.6901], ["Nb", 0.8639, 0.3432, 0.8377], ["O", 0.1028, 0.1794, 0.3548], ["O", 0.5914, 0.4545, 0.6448], ["O", 0.1077, 0.3559, 0.4396], ["O", 0.6875, 0.1958, 0.4435], ["Nb", 0.0166, 0.2054, 0.407], ["O", 0.5805, 0.2135, 0.7577], ["Si", 0.4144, 0.1762, 0.3285], ["Nb", 0.544, 0.9254, 0.5645], ["O", 0.7082, 0.4122, 0.4814], ["O", 0.1657, 0.5933, 0.5098], ["Nb", 0.0084, 0.672, 0.7354], ["Nb", 0.6414, 0.7141, 0.5119], ["O", 0.7486, 0.2461, 0.6262], ["Nb", 0.6168, 0.3142, 0.4188], ["O", 0.192, 0.2538, 0.8846], ["Si", 0.556, 0.5528, 0.6175], ["O", 0.8523, 0.321, 0.7713], ["O", 0.4793, 0.5628, 0.504], ["O", 0.4902, 0.0247, 0.6023], ["O", 0.5323, 0.6069, 0.67], ["O", 0.677, 0.9014, 0.8759], ["O", 0.9955, 0.5078, 0.8577], ["Nb", 0.3523, 0.0089, 0.4695], ["O", 0.1842, 0.7706, 0.6949], ["Nb", 0.5031, 0.8418, 0.422], ["O", 0.9514, 0.1481, 0.785], ["O", 0.3688, 0.7409, 0.4663], ["Si", 0.4802, 0.8474, 0.7144], ["O", 0.066, 0.9564, 0.3771], ["O", 0.805, 0.8855, 0.5297], ["O", 0.1319, 0.0899, 0.8062], ["O", 0.4486, 0.7543, 0.3621], ["O", 0.2458, 0.8929, 0.6091], ["Nb", 0.8433, 0.9617, 0.5898], ["Nb", 0.757, 0.1384, 0.4939], ["O", 0.49, 0.2884, 0.2894], ["O", 0.4883, 0.891, 0.2805], ["Nb", 0.0419, 0.1535, 0.8449], ["O", 0.3578, 0.3189, 0.6953], ["Si", 0.0793, 0.5028, 0.6617], ["O", 0.01, 0.3031, 0.8602], ["O", 0.7326, 0.3907, 0.6925], ["O", 0.3571, 0.7834, 0.5625], ["O", 0.7105, 0.297, 0.367], ["O", 0.7321, 0.3783, 0.8339], ["Si", 0.8953, 0.7134, 0.4625], ["O", 0.8413, 0.1193, 0.4355], ["O", 0.2647, 0.1173, 0.3229], ["O", 0.6297, 0.9894, 0.394], ["Nb", 0.7463, 0.1624, 0.3744], ["O", 0.8979, 0.6698, 0.4073], ["O", 0.8224, 0.1058, 0.7], ["H", 0.5289, 0.3766, 0.2989], ["H", 0.5613, 0.1778, 0.2287], ["H", 0.9596, 0.9146, 0.2929], ["H", 0.7952, 0.7042, 0.2112], ["H", 0.1968, 0.8039, 0.8756], ["H", 0.7673, 0.9283, 0.8755], ["H", 0.0906, 0.3791, 0.8649], ["H", 0.2741, 0.3056, 0.8708]]}, "structure_after_r2scan": {"lattice_angstrom": [[12.271, 0.0, 0.0], [-6.135, 10.627, 0.0], [0.0, 0.0, 27.193]], "sites_fractional": [["Mo", 0.1896, 0.7032, 0.0555], ["Te", 0.8606, 0.3735, 0.988], ["Te", 0.8586, 0.3727, 0.1204], ["Mo", 0.3592, 0.0388, 0.0543], ["Te", 0.0268, 0.7056, 0.9876], ["Te", 0.0242, 0.7054, 0.1211], ["Mo", 0.1925, 0.2062, 0.0547], ["Te", 0.86, 0.872, 0.9881], ["Te", 0.8615, 0.8735, 0.1196], ["Mo", 0.36, 0.5403, 0.0549], ["Te", 0.0268, 0.2065, 0.9885], ["Te", 0.0265, 0.2057, 0.1214], ["Mo", 0.524, 0.8706, 0.0542], ["Te", 0.192, 0.5383, 0.9887], ["Te", 0.1922, 0.5377, 0.1214], ["Mo", 0.526, 0.3723, 0.0541], ["Te", 0.1934, 0.0406, 0.988], ["Te", 0.193, 0.0389, 0.1206], ["Mo", 0.6917, 0.7063, 0.0543], ["Te", 0.3596, 0.3735, 0.9888], ["Te", 0.3601, 0.373, 0.1207], ["Mo", 0.8623, 0.0403, 0.0545], ["Te", 0.5247, 0.7052, 0.9877], ["Te", 0.5262, 0.7067, 0.121], ["Mo", 0.6925, 0.2071, 0.0539], ["Te", 0.354, 0.868, 0.9891], ["Te", 0.3584, 0.8716, 0.1209], ["Mo", 0.8601, 0.5401, 0.0539], ["Te", 0.525, 0.2059, 0.9876], ["Te", 0.526, 0.2064, 0.1199], ["Mo", 0.0274, 0.8721, 0.0539], ["Te", 0.6926, 0.5398, 0.9879], ["Te", 0.6925, 0.5387, 0.1196], ["Mo", 0.0257, 0.3713, 0.0549], ["Te", 0.6946, 0.039, 0.9899], ["Te", 0.6929, 0.0392, 0.1198], ["Si", 0.4961, 0.0637, 0.7698], ["O", 0.7181, 0.716, 0.2181], ["Si", 0.5185, 0.7861, 0.3123], ["O", 0.9317, 0.6337, 0.504], ["O", 0.7376, 0.0536, 0.5639], ["Nb", 0.1884, 0.966, 0.8105], ["O", 0.7746, 0.1926, 0.875], ["O", 0.6681, 0.8362, 0.3201], ["O", 0.0329, 0.9929, 0.2854], ["O", 0.3592, 0.0348, 0.7886], ["O", 0.9487, 0.1341, 0.6036], ["Si", 0.0731, 0.9778, 0.4359], ["O", 0.4104, 0.9517, 0.4254], ["Nb", 0.6873, 0.362, 0.6267], ["O", 0.4165, 0.4706, 0.5933], ["O", 0.569, 0.7862, 0.5575], ["O", 0.6557, 0.6375, 0.5773], ["Si", 0.7581, 0.9536, 0.6947], ["O", 0.4354, 0.8106, 0.6566], ["O", 0.9819, 0.4125, 0.563], ["Nb", 0.2234, 0.1559, 0.6658], ["O", 0.9323, 0.8912, 0.621], ["O", 0.2223, 0.0327, 0.4489], ["O", 0.5753, 0.0267, 0.8071], ["O", 0.626, 0.879, 0.7235], ["Nb", 0.987, 0.2355, 0.7256], ["O", 0.9905, 0.535, 0.6923], ["Si", 0.3587, 0.0304, 0.6049], ["O", 0.858, 0.9076, 0.7093], ["O", 0.2489, 0.8475, 0.502], ["Si", 0.1153, 0.0564, 0.3338], ["O", 0.6077, 0.7908, 0.4569], ["Nb", 0.2594, 0.7562, 0.6389], ["O", 0.6769, 0.1026, 0.3107], ["O", 0.4895, 0.6636, 0.2797], ["O", 0.4517, 0.21, 0.3887], ["O", 0.3577, 0.1154, 0.6493], ["O", 0.038, 0.0853, 0.4479], ["O", 0.1909, 0.1745, 0.6065], ["Nb", 0.4836, 0.4694, 0.7162], ["O", 0.5051, 0.0039, 0.9056], ["O", 0.4759, 0.9773, 0.7216], ["Nb", 0.6633, 0.692, 0.2839], ["O", 0.2306, 0.41, 0.5289], ["O", 0.9326, 0.0272, 0.8784], ["O", 0.542, 0.079, 0.2295], ["O", 0.9917, 0.8548, 0.4683], ["O", 0.3898, 0.7346, 0.7494], ["O", 0.131, 0.6, 0.6138], ["O", 0.7621, 0.26, 0.5338], ["Nb", 0.8528, 0.4585, 0.516], ["O", 0.8609, 0.5279, 0.3159], ["O", 0.7516, 0.6749, 0.4775], ["O", 0.2349, 0.553, 0.8295], ["O", 0.1291, 0.629, 0.7767], ["O", 0.4429, 0.0576, 0.3193], ["O", 0.8623, 0.5572, 0.7661], ["O", 0.385, 0.507, 0.7576], ["O", 0.1099, 0.3964, 0.7509], ["O", 0.3454, 0.0855, 0.5499], ["Si", 0.2787, 0.7324, 0.5124], ["O", 0.3854, 0.3154, 0.5211], ["Nb", 0.0817, 0.4099, 0.505], ["O", 0.7185, 0.9105, 0.6366], ["O", 0.4866, 0.1922, 0.4819], ["Nb", 0.2604, 0.5605, 0.7589], ["Si", 0.4501, 0.2336, 0.5343], ["O", 0.9397, 0.2228, 0.5186], ["O", 0.6244, 0.5383, 0.3106], ["O", 0.9146, 0.2321, 0.3595], ["O", 0.0034, 0.3485, 0.6518], ["O", 0.9459, 0.424, 0.4703], ["Si", 0.1403, 0.6114, 0.8365], ["O", 0.8241, 0.7468, 0.3164], ["Nb", 0.6325, 0.0243, 0.872], ["Si", 0.5364, 0.0324, 0.2854], ["Si", 0.374, 0.4379, 0.5363], ["O", 0.9398, 0.7457, 0.6927], ["Si", 0.9603, 0.8826, 0.6798], ["O", 0.0765, 0.8133, 0.7793], ["O", 0.1053, 0.9883, 0.6898], ["O", 0.8098, 0.4772, 0.5877], ["O", 0.5547, 0.2863, 0.5761], ["Nb", 0.883, 0.2457, 0.5918], ["Nb", 0.7903, 0.592, 0.3494], ["O", 0.5999, 0.4544, 0.756], ["O", 0.5671, 0.9808, 0.5025], ["O", 0.6527, 0.4608, 0.3961], ["O", 0.1779, 0.9307, 0.8726], ["Nb", 0.712, 0.3857, 0.7636], ["O", 0.0997, 0.2012, 0.6983], ["O", 0.2125, 0.7348, 0.8691], ["O", 0.2201, 0.5644, 0.6875], ["Nb", 0.8714, 0.3414, 0.8383], ["O", 0.1, 0.1738, 0.3558], ["O", 0.5922, 0.453, 0.6462], ["O", 0.1072, 0.3513, 0.4402], ["O", 0.6864, 0.1923, 0.4439], ["Nb", 0.0144, 0.2011, 0.4075], ["O", 0.5797, 0.2136, 0.7591], ["Si", 0.412, 0.1688, 0.331], ["Nb", 0.5477, 0.9204, 0.5693], ["O", 0.7074, 0.4078, 0.4823], ["O", 0.1625, 0.5901, 0.5101], ["Nb", 0.0105, 0.6702, 0.7348], ["Nb", 0.6389, 0.7072, 0.5123], ["O", 0.7473, 0.2397, 0.6257], ["Nb", 0.6131, 0.309, 0.4201], ["O", 0.1937, 0.2403, 0.8834], ["Si", 0.5559, 0.5498, 0.6182], ["O", 0.8555, 0.3172, 0.7715], ["O", 0.4778, 0.5565, 0.5038], ["O", 0.4876, 0.0239, 0.5999], ["O", 0.5321, 0.6054, 0.6699], ["O", 0.6625, 0.887, 0.8777], ["O", 0.0027, 0.5077, 0.8571], ["Nb", 0.3478, 0.006, 0.472], ["O", 0.1856, 0.7677, 0.6936], ["Nb", 0.5035, 0.84, 0.4249], ["O", 0.9535, 0.1459, 0.7833], ["O", 0.3677, 0.7378, 0.4679], ["Si", 0.4831, 0.8499, 0.714], ["O", 0.0618, 0.9507, 0.3776], ["O", 0.8034, 0.8818, 0.5288], ["O", 0.1313, 0.081, 0.8024], ["O", 0.4469, 0.7484, 0.3664], ["O", 0.2432, 0.8881, 0.6087], ["Nb", 0.8471, 0.9608, 0.5881], ["Nb", 0.754, 0.132, 0.4938], ["O", 0.4905, 0.2809, 0.2926], ["O", 0.4863, 0.883, 0.2849], ["Nb", 0.0461, 0.1482, 0.8435], ["O", 0.3612, 0.3156, 0.6962], ["Si", 0.0804, 0.5012, 0.6609], ["O", 0.0202, 0.304, 0.8553], ["O", 0.7347, 0.3859, 0.6928], ["O", 0.3554, 0.7763, 0.5642], ["O", 0.7038, 0.2902, 0.3672], ["O", 0.7387, 0.3799, 0.8334], ["Si", 0.8936, 0.706, 0.4633], ["O", 0.8395, 0.1134, 0.4363], ["O", 0.2627, 0.1122, 0.3247], ["O", 0.6273, 0.9865, 0.395], ["Nb", 0.7426, 0.1578, 0.3741], ["O", 0.8944, 0.6596, 0.4084], ["O", 0.8237, 0.1051, 0.6976], ["H", 0.5271, 0.37, 0.3003], ["H", 0.5471, 0.1595, 0.2254], ["H", 0.959, 0.9113, 0.2916], ["H", 0.7873, 0.7082, 0.2054], ["H", 0.1863, 0.7963, 0.877], ["H", 0.7501, 0.9069, 0.8766], ["H", 0.0981, 0.3776, 0.8652], ["H", 0.2744, 0.3137, 0.8776]]}, "definitions": "The barrier for holes is the channel's valence edge less the insulator's, and that for electrons is the insulator's conduction edge less the channel's. By our own rule, the glass's valence edge passes over one filled level for every 20 anions, which in oxides usually puts it 0.2 to 0.7 eV under the highest, and with nitrogen can put it further. Its conduction edge passes over up to as many empty levels that are spread over fewer than ten atoms.", "notes_on_the_results": {"caveats": ["The barriers rest on the dipoles of the film's faces, which the potential and the assumed amount of hydrogen set, and the standard errors leave that out. The potential feels no long-range field, and nothing keeps a film unpolarised. So a stack's barriers are for the film's middle, between faces whose own can differ by up to 1 eV in the stacks that count. An insulator that is grown on a sheet may meet it quite differently, and its screening of the sheet's gap isn't included."], "why_null": "Most of this design's stacks have no gap, so charge can cross their interfaces and pin the line-up. The mean barriers are left null, as are those of each stack with no gap."}, "run_times": ["r²SCAN and HSE06 on the channel in our DFT code, 2 runs (3 to 12 atoms): 17 to 235 s each on 16 vCPUs (AMD EPYC, Intel Xeon).", "melt and quench of the film with PET-MAD, 16 runs (154 atoms): 963 to 2,609 s each on 4 vCPUs (AMD EPYC, Intel Xeon).", "relaxation of the sheet on the film with PET-MAD and D3, 16 runs (190 atoms): 459 to 737 s each on 4 vCPUs (AMD EPYC).", "r²SCAN+rVV10 relaxation of the stack in our DFT code, 16 runs (190 atoms): 121 to 253 s each on 16 vCPUs (AMD EPYC, Intel Xeon).", "melt, quench and vibrations of the glass with PET-MAD, on its energy's gradient, 6 runs (99 atoms): 3,130 to 3,443 s each on 4 vCPUs (AMD EPYC).", "r²SCAN relaxation of the glass in our DFT code, 6 runs (99 atoms): 164 to 548 s each on 16 vCPUs (AMD EPYC, Intel Xeon).", "levels of the glass in our DFT code, once with HSE06 and twice with dielectric-dependent PBE0, 6 runs (99 atoms): 202 to 544 s each on 16 vCPUs (AMD EPYC, Intel Xeon)."]}